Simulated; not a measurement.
{"material": "A free film of α (corundum, R-3c) Al2O3 with (01-12) faces, 8 layers of cations thick, at its crystal's own lattice, with 1 × (NH3 taken up) on each face of the cell", "series": ["A free film of α (corundum, R-3c) Al2O3 with (01-12) faces, 8 layers of cations thick, at its crystal's own lattice, with both faces ended alike. What changes is the ending."], "method": "Plane-wave PAW DFT in VASP 6.6.1, with static nuclei and a 600 eV cutoff, on a neutral periodic film of Al16O24H6N2 with 14 Å of vacuum and a dipole correction. It was cut from the crystal's r²SCAN+rVV10 structure (indexed on a cell of 4.750, 4.750 and 12.963 Å at 90.0°, 90.0° and 120.0°), with a face of 4.750 × 5.118 Å at 90.0°. Energies are on a 3×3 k-mesh. Levels are on a 4×4 one with Γ, which can miss a band's edge, and so are HSE06's energies, as differences from r²SCAN+rVV10's. One-shot HSE06 is HSE06's energy and levels on r²SCAN+rVV10's orbitals, without self-consistency. There is no vibrational energy, substrate or electrode. The learned potential PET-MAD, with an electrostatic term of ours, relaxed 660 arrangements of a face on 2 cuts of the crystal, with the inside held, and then 26 whole films. With its steps, r²SCAN+rVV10 relaxed 2 structures, and this is the lowest that keeps the phase. The others ended +0.05 eV from it. No larger cell was searched, and no other phase unless the film fell into it. Every atom was free, with no symmetry. The other functionals' values are single points on that structure and on its crystal's. By our own marks, a film keeps its phase if at most a twentieth of its middle layers' bonds break, as few are new, and as vectors they lie within 0.35 Å of the crystal's on average. A bond that moves by over 1.2 Å counts as broken.", "known_errors": ["r²SCAN+rVV10's adsorption energies of water, with no vibrations, against 10 heats measured on oxides' powders: 39% off on average (our mark is 25%), and 10 are too large in size; the changes between them are 59% off (mark 50%), and 26 of 33 go the right way. This missed our marks.", "r²SCAN+rVV10's adsorption energies of water and ammonia, with no vibrations, against 6 from thermal desorption off single faces of TiO2 and MgO: 24% off on average (our mark is 25%), and 5 are too large in size; the changes between them are 40% off (mark 50%), and 6 of 6 go the right way. This met our marks.", "r²SCAN+rVV10's surface energies with water, against 7 measured on powders: 62% off on average (our mark is 25%), and 0 are too large in size; the changes between them are 92% off (mark 50%), and 13 of 17 go the right way. This missed our marks.", "The crystals' ionisation energies in HSE06, one-shot or self-consistent, against 9 from photoemission on oxides and GaN: 7% off on average (our mark is 10%), and 3 are too large in size; the changes between them are 71% off (mark 50%), and 24 of 27 go the right way. This missed our marks.", "A search with twice the effort, from another seed, found a lower form, by over 0.02 J/m², in 3 of 34 films with an ending or moved ions that keep their phase. The largest gain was 0.09 J/m², or 8% of their mean surface energy.", "The records give the forms so found, but a film with no such start may have missed as much.", "With hydrogen on the faces, the levels depend on which of several nearly tied arrangements is lowest. In 33 of our first 94 watered films with several forms, those within 0.1 eV of each other differed by over 0.5 eV in the vacuum's step, and by up to 1.9 eV, or 30% of an ionisation energy.", "In PBEsol, Quantum ESPRESSO's energies for each area differ from VASP's by 1.1% on average, in 82 of our bare films.", "On average over the 27 of our bare Al2O3 films that had both, one-shot HSE06 differs from self-consistent HSE06 by 0.2% in the energy for each area, +0.06 eV (+0.8%) in the ionisation energy and -0.01 eV (-0.2%) in the gap."], "thickness_at_the_crystal's_density_nm": 1.39, "r²SCAN+rVV10_phase": "Of the 72 bonds that its middle has as cut, it has broken 0, and it has made 0 new. As vectors they lie 0.02 Å from the crystal's. The coordination there is 5.8. So it keeps its phase.", "energies": {"about": "The film's energy over that of its crystal and the gases, for the area of its two faces, so it's their mean. The cell takes up 2 NH3, as free molecules at 0 K.", "surface_energy_J_per_m2": {"r²SCAN+rVV10": 1.1, "r²SCAN": 0.982, "PBEsol": 0.848, "LDA": 0.811, "one-shot HSE06": 0.957, "spread_as_percent_of_the_main_value": 26}, "the_compound's_usual_phase": "α (corundum, R-3c)", "the_film's_energy_over_that_phase's_crystal_and_the_gases_meV_per_cation": {"r²SCAN+rVV10": 208.6, "r²SCAN": 186.3, "PBEsol": 160.8, "LDA": 153.8, "one-shot HSE06": 181.6}, "coverage": "4.11 × (NH3 taken up) per nm²", "energy_of_the_change_from_the_bare_film_eV": {"for": "each (NH3 taken up)", "r²SCAN+rVV10": -1.65, "r²SCAN": -1.473, "PBEsol": -1.496, "LDA": -1.855, "one-shot HSE06": -1.281, "methods_agree_on_the_sign": "yes"}}, "r²SCAN+rVV10_stress": {"about": "The film's stress beyond its crystal's, as the mean of its two faces. It's positive where a face would shrink, and x is along the cell's first axis.", "surface_stress_N_per_m": {"xx": 3.07, "yy": 1.94, "xy": 0.0}}, "levels_eV": {"the_top's_vacuum_over_the_bottom's": {"r²SCAN+rVV10": 0.0, "r²SCAN": 0.0, "PBEsol": 0.0, "LDA": 0.0}, "about_the_edges": "Against the vacuum beside each face. The film's own edges are its last filled and first empty levels, wherever in the film they lie. The crystal's edges are those of the bulk, placed by the mean potential at the middle layers' cations, so they leave out surface states and confinement.", "the_film's_own_edges": {"r²SCAN+rVV10": {"top": {"ionisation_energy": 5.63, "electron_affinity": 0.99}, "bottom": {"ionisation_energy": 5.63, "electron_affinity": 0.99}, "gap": 4.64}, "one-shot HSE06": {"top": {"ionisation_energy": 6.46, "electron_affinity": 0.94}, "bottom": {"ionisation_energy": 6.46, "electron_affinity": 0.94}, "gap": 5.52}}, "the_crystal's_edges": {"r²SCAN+rVV10": {"top": {"ionisation_energy": 6.06, "electron_affinity": -1.13}, "bottom": {"ionisation_energy": 6.07, "electron_affinity": -1.12}, "gap": 7.19}, "one-shot HSE06": {"top": {"ionisation_energy": 6.87, "electron_affinity": -1.26}, "bottom": {"ionisation_energy": 6.88, "electron_affinity": -1.26}, "gap": 8.14}}, "change_in_the_crystal's_ionisation_energy_from_the_bare_film_as_the_faces'_mean": {"r²SCAN+rVV10": -1.22, "one-shot HSE06": -1.22, "methods_agree_on_the_sign": "yes"}}, "r²SCAN+rVV10_structure": {"about": "Coordinations are Hoppe's effective ones, with their weighted bond lengths. An anion's charge is Bader's, with its hydrogens'. A face's anions are those down to 1.2 Å under its outer layer of cations.", "space_group_within_0.05_A": "P2", "its_cut_leaves_two_like_faces": true, "the_crystal": {"coordination": 5.8, "bond_A": 1.899, "bader_charge_e": 2.52, "anions": ["6 O on 4 cations at 1.91 Å, -1.68 e"]}, "layers_of_cations_from_the_top": {"coordination": [4.8, 5.8, 5.8, 5.8, 5.8, 5.8, 5.8, 4.8], "bond_A": [1.887, 1.905, 1.901, 1.898, 1.898, 1.901, 1.905, 1.887], "bader_charge_e": [2.49, 2.52, 2.52, 2.52, 2.52, 2.52, 2.52, 2.49]}, "spacings_between_them_A": [1.994, 1.445, 2.053, 1.415, 2.053, 1.445, 1.993], "their_changes_from_the_crystal's_percent": [-3.1, 2.1, -0.3, 0.0, -0.3, 2.1, -3.1], "each_face's_anions_and_any_foreign_ones_inside": {"top": ["1 NH2 on 2 cations at 2.02 Å, -0.80 e", "2 O on 3 cations at 1.87 Å, -1.65 e", "1 OH on 2 cations at 1.92 Å, -0.88 e"], "bottom": ["1 NH2 on 2 cations at 2.02 Å, -0.80 e", "2 O on 3 cations at 1.87 Å, -1.65 e", "1 OH on 2 cations at 1.92 Å, -0.88 e"]}, "cell_A": [[4.75, 0.0, 0.0], [0.0, 5.118, 0.0], [0.0, 0.0, 30.1]], "fractional_positions": {"H": "0.2424 0.8474 0.7680; 0.4578 0.0558 0.7447; 0.0275 0.5562 0.7246; 0.0275 0.5420 0.2753; 0.4579 0.0426 0.2553; 0.2424 0.2510 0.2320", "N": "0.3167 0.9114 0.7382; 0.3168 0.1869 0.2618", "O": "0.1691 0.4194 0.7302; 0.6664 0.2957 0.6968; 0.8323 0.7934 0.6963; 0.1616 0.1067 0.6509; 0.3411 0.6102 0.6505; 0.8068 0.4793 0.6154; 0.6953 0.9799 0.6154; 0.3485 0.3478 0.5801; 0.1527 0.8480 0.5800; 0.6534 0.6812 0.5353; 0.8477 0.1813 0.5353; 0.3070 0.0491 0.5000; 0.1941 0.5491 0.5000; 0.8477 0.9169 0.4647; 0.6534 0.4170 0.4646; 0.1527 0.2503 0.4200; 0.3486 0.7505 0.4199; 0.6954 0.1184 0.3846; 0.8068 0.6190 0.3846; 0.3412 0.4881 0.3495; 0.1617 0.9915 0.3491; 0.8324 0.3048 0.3037; 0.6665 0.8025 0.3032; 0.1692 0.6788 0.2698", "Al": "0.4927 0.6187 0.7060; 0.0056 0.1212 0.7059; 0.5081 0.2613 0.6400; 0.9935 0.7620 0.6394; 0.4978 0.6969 0.5917; 0.0036 0.1972 0.5917; 0.5006 0.3311 0.5235; 0.0003 0.8311 0.5235; 0.0003 0.2670 0.4765; 0.5006 0.7670 0.4764; 0.0036 0.9011 0.4083; 0.4978 0.4014 0.4083; 0.9935 0.3363 0.3606; 0.5082 0.8369 0.3600; 0.0058 0.9770 0.2941; 0.4928 0.4794 0.2940"}}, "notes_on_the_results": {"doubts": ["It lies on another cut of the crystal than the one that breaks the fewest bonds, on which it ended higher or left its phase. Like films may lie on either cut, and a difference between them can be mainly due to that.", "The bare film that its change counts from lies on another cut of the crystal, so that change includes rearranging the film from one cut to the other."]}, "run_times": ["a crystal's r²SCAN+rVV10 relaxation in VASP, with steps from PET-MAD (10 atoms): 409 s on 8 vCPUs (AMD EPYC).", "a search of the faces with the learned potential PET-MAD, 7 runs (40 to 48 atoms): 87 to 265 s each on 16 vCPUs (AMD EPYC, Intel Xeon).", "a film's r²SCAN+rVV10 relaxation in VASP, with steps from PET-MAD, 3 runs (40 to 48 atoms): 280 to 387 s each on 16 vCPUs (AMD EPYC, Intel Xeon).", "relaxations with the learned potential PET-MAD, 4 runs (40 to 48 atoms): 17 to 59 s each on 8 vCPUs (AMD EPYC, Intel Xeon).", "a film's single points in VASP, in r²SCAN+rVV10, r²SCAN, PBEsol and the LDA, with Bader's charges by critic2, 2 runs (40 to 48 atoms): 396 to 432 s each on 16 vCPUs (AMD EPYC, Intel Xeon).", "a film's one-shot HSE06 single point in VASP, after one in r²SCAN+rVV10, 2 runs (40 to 48 atoms): 637 to 819 s each on 16 vCPUs (AMD EPYC, Intel Xeon).", "a crystal's single points in VASP, in r²SCAN+rVV10, r²SCAN, PBEsol and the LDA, with Bader's charges by critic2, 2 runs (10 atoms): 185 to 245 s each on 8 vCPUs (AMD EPYC, Intel Xeon).", "a crystal's one-shot HSE06 single point in VASP, after one in r²SCAN+rVV10 (10 atoms): 186 s on 16 vCPUs (AMD EPYC).", "a crystal's one-shot HSE06 single point in VASP, after one in r²SCAN+rVV10 (10 atoms): 212 s on 8 vCPUs (AMD EPYC).", "a molecule's r²SCAN+rVV10 relaxation in VASP, and its single points in the other functionals (4 atoms): 344 s on 16 vCPUs (Intel Xeon)."]}